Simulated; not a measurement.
{"formula": "InSbS3", "space_group": "Pnma", "property": "doping limits", "method": {"name": "r²SCAN+rVV10 supercells of the charged native defects, at one k-point, corrected for their size, and set against HSE06's band edges, with the energies of some that come near setting a limit from a larger supercell of 120 atoms", "program": "VASP 6.6.1, with our DFT code for the band edges and the permittivity, and pydefect 0.10.1 for the correction", "known_error": "Where two crystals' limits differed by 0.75 eV or more, the one with the lower value had reached the higher measured carrier density in 26 of 26 p-type pairs, mostly against three oxides, and 36 of 47 n-type ones, and in wide gaps the limits can be too hopeful by 0.7 eV or more."}, "notes": ["The limits are from vacancies of In, Sb and S; interstitial In, Sb and S; the antisites S on Sb, S on In, Sb on In, In on S, Sb on S and In on Sb. Net charges are in brackets, with any spin. With its electrons paired, each is taken at its usual charges, or, if it has none, at growing charges of both signs, up to one that is too great for it, and beyond 4 only as far as its ions' full charges lead. Unpaired electrons are tried where one of those states has a level for them. A listed state needn't be the defect's stable one anywhere in the gap, and at a high charge may include carriers that the host traps beside it. The supercell has 60 atoms, and its images lie 10.1 Å apart. There, at one mean-value k-point, away from Γ, VASP relaxed 114 defect structures with PBEsol, and then, with r²SCAN+rVV10, each defect's best at each charge that it held. A relaxation stops, often at its first step in the second functional, once it is predicted to gain under 4 meV more in the first or 8 meV in the second, and that gain is counted. One that runs out of steps may have up to 50 meV left. The size correction (after Kumagai and Oba) uses a static permittivity of 16 to 37 by axis.", "A limit is the Fermi level at which the first of these native defects costs nothing, and says nothing of whether a dopant dissolves or is shallow.", "The remaining notes are on the crystal's structure and ground state.", "The gap in r²SCAN+rVV10 is typically 20 to 30% too narrow, by our tests."], "caution": "The crystal's structure or ground state is in some doubt; see the notes after the results.", "structure": {"cell": {"a": 9.325, "b": 3.824, "c": 13.277}, "sites": [["In", "4c", 0.1526, 0.25, 0.0438], ["Sb", "4c", 0.0268, 0.25, 0.6505], ["S", "4c", 0.001, 0.25, 0.8833], ["S", "4c", 0.1587, 0.25, 0.484], ["S", "4c", 0.3094, 0.25, 0.2082]], "relaxed_in": "r²SCAN+rVV10", "starting_structure": "a calculated one from the Materials Project"}, "values": {"host_band_gap_eV": 2.14, "p_type_limit_above_valence_band_eV": 0.77, "n_type_limit_below_conduction_band_eV": 0.21, "growth_for_these_limits": "the best for each doping"}, "ground_state": {"method": "r²SCAN+rVV10", "program": "our DFT code", "energy_above_hull_meV_per_atom": 0, "magnetic_order": "none"}, "notes_on_the_results": {"notes": ["Aligned by the mean electrostatic potential, HSE06's valence-band top lies 0.30 eV below r²SCAN+rVV10's, and its conduction-band bottom 0.21 eV above r²SCAN+rVV10's, whose gap is 1.62 eV with the supercell's settings. These values leave out spin–orbit coupling, which narrows the ground state's gap by 0.03 eV. The chemical potentials are bounded by the crystal's competing phases, calculated in our DFT code with r²SCAN+rVV10 at 0 K. Any lower form of its own formula is ignored.", "With r²SCAN+rVV10, VASP also relaxed the defects that come within 0.2 eV of setting a limit in a larger supercell, of 120 atoms whose images lie 14.8 Å apart, and corrected them likewise. That changed their energies by −0.06 eV for Sb on In (2+), +0.02 eV for Sb on In (+, spin 1/2), −0.18 eV for the Sb vacancy (3−) and −0.38 eV for the In vacancy (3−). The results include those changes, while the structures and the other defects' energies are the first cell's. The first cell alone gave a p-type limit of 0.74 eV and an n-type limit of 0.15 eV. In our tests, doubling the cell once more moved such defects' pinning levels by 0.03 eV on average, either way, and by 0.16 at most.", "p-type limit: 0.77 eV, counted from the valence-band top into the gap. With the Fermi level there, Sb on In (2+) costs nothing. This is in the growth that favours p-type doping most, with chemical potentials, counted from the elements at 0 K, of −1.93 eV for In, −0.85 eV for Sb and 0.00 eV for S, in equilibrium with elemental S and solid In₂S₃ from the Materials Project.", "In that growth, with the Fermi level at the valence-band top, the formation energies, in the order in which the donors would pin it, are −1.54 eV for Sb on In (2+), −0.59 eV for Sb on In (+, spin 1/2), −1.34 eV for interstitial In (3+), −1.28 eV for interstitial Sb (3+), −0.73 eV for the S vacancy (2+), −1.72 eV for interstitial Sb (5+), −1.01 eV for interstitial Sb (4+, spin 1/2), −0.35 eV for In on S (3+), −0.38 eV for In on S (4+, spin 1/2), −0.43 eV for In on S (6+, spin 1/2), −0.24 eV for In on S (5+), 0.11 eV for interstitial In (2+, spin 1/2), 0.29 eV for S on In (+), 0.46 eV for S on Sb (+), 0.95 eV for In on S (2+, spin 1/2), 1.07 eV for the S vacancy (+, spin 1/2), 1.32 eV for interstitial In (+) and 2.33 eV for In on S (+). Where a defect costs more at a greater charge, by these energies it never takes that charge with the Fermi level in the gap. Sb on In (2+) has 6 S at 2.49 to 2.63 Å, where In had 6 S at 2.56 to 2.72 Å.", "n-type limit: 0.21 eV, counted from the conduction-band bottom into the gap. With the Fermi level there, the Sb vacancy (3−) costs nothing. By HSE06's edges that is too near the edge to tell whether n-type doping is hindered. This is in the growth that favours n-type doping most, with chemical potentials, counted from the elements at 0 K, of −1.19 eV for In, 0.00 eV for Sb and −0.53 eV for S, in equilibrium with elemental Sb and solid Sb₂S₃ from the Materials Project.", "In that growth, with the Fermi level at the conduction-band bottom, the formation energies, in the order in which the acceptors would pin it, are −0.64 eV for the Sb vacancy (3−), −0.63 eV for the In vacancy (3−), 0.24 eV for In on Sb (2−), 0.25 eV for Sb on S (−), 0.72 eV for the S vacancy (2−), 0.79 eV for the Sb vacancy (2−, spin 1/2), 0.45 eV for In on Sb (−, spin 1/2), 1.12 eV for the In vacancy (2−, spin 1/2), 2.17 eV for In on S (3−), 1.58 eV for interstitial S (2−), 2.06 eV for In on S (2−, spin 1/2), 1.15 eV for the S vacancy (−, spin 1/2), 1.86 eV for In on S (−) and 1.96 eV for interstitial S (−, spin 1/2). Where a defect costs more at a greater charge, by these energies it never takes that charge with the Fermi level in the gap. Around the Sb vacancy (3−), its 3 nearest S (at first 2.53 to 2.56 Å away) move about 0.2 Å outwards.", "S on In (3+) and S on In (2+) are left out, since each doesn't hold that charge here, and takes electrons from the valence band or from distant atoms. Whether a defect holds a charge was tested only in PBEsol or r²SCAN, so a state that is left out might be held with the Fermi level between r²SCAN's band edge and HSE06's. A hole or an electron in a wide orbital that is made of a band's own states is taken to move with that band's edge from r²SCAN to HSE06. The formation energies above include that change, which is 0.60 eV for In on S (5+), 0.30 eV for In on S (6+, spin 1/2) and 0.30 eV for In on S (4+, spin 1/2).", "The remaining notes are on the crystal's structure and ground state.", "Learned potentials relaxed some other structures of this formula and put them higher, and DFT didn't calculate them, so one may still be lower."]}, "run_times": {"this_property": ["Our DFT code, r²SCAN single point, 2 runs (20 atoms): 11 s (20 k-points) and 27 s (84 k-points) on 4 vCPUs (AMD EPYC).", "Our DFT code, r²SCAN single point with band energies, 2 runs (20 atoms, 20 k-points): 8 s (bands at 24 k-points) and 14 s (bands at 67 k-points) on 16 vCPUs (AMD EPYC).", "Our DFT code, r²SCAN single point with band energies (20 atoms, 48 k-points, bands at 4 k-points): 20 s on 4 vCPUs (AMD EPYC).", "Our DFT code, HSE06 single point with band energies (20 atoms, 24 k-points, bands at 7 k-points): 4.7 min on 16 vCPUs (AMD EPYC).", "Our DFT code, r²SCAN DFPT Γ-point phonons, permittivity and Born charges with their ground state (20 atoms, 36 k-points, further k-points of its own for the field's response): 95 s on 16 vCPUs (AMD EPYC).", "pydefect, finite-size charge corrections, 151 runs: 2 to 3 s each on 4 vCPUs, summing to 6.6 min.", "Its runs, timed or not, include those on the perfect crystal, and any on an element, but not those behind its hull of competing phases."]}}